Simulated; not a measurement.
{"formula": "FeS2", "space_group": "Pa-3", "property": "sound speeds, the Debye temperature, and rough estimates of the thermal conductivity", "method": {"name": "Christoffel's equation for sound, starting from the crystal as relaxed in LDA", "program": "dft", "run_in": "LDA", "by_quantity": ["Debye temperature, longitudinal speed of sound, transverse speed of sound: LDA, from the elastic constants"], "in_general": "The elastic constants, from strained cells in the ground state's own method, give the speeds and the Debye temperature. Cahill's model gives the conductivity of a glass, and Slack's formula a rough one for the crystal, with no scattering calculated and the anharmonicity guessed from Poisson's ratio. In our test on 51 measured crystals, with r²SCAN's elastic constants, Slack's was typically off by a factor of 2.6, either way. The ground state's own program gives the stresses. Our own scripts fit the elastic constants to them, and apply the published formulas."}, "structure": {"cell": {"a": 5.284}, "sites": [["Fe", "4a", 0, 0, 0], ["S", "8c", 0.3813, 0.3813, 0.3813]], "relaxed_in": "LDA", "starting_structure": "a measured one from the Crystallography Open Database"}, "values": {"longitudinal_sound_speed_of_a_polycrystal_in_km/s": 8.74, "shear_sound_speed_of_a_polycrystal_in_km/s": 5.48, "Debye_mean_of_the_sound_speeds_in_km/s": 5.99, "highest_sound_speed_in_any_direction_in_km/s": 9.5, "lowest_sound_speed_in_any_direction_in_km/s": 4.96, "acoustic_impedance_of_a_polycrystal_in_MRayl": 47.2, "Debye_temperature_from_the_elastic_constants_in_K": 773, "least_lattice_thermal_conductivity_at_300_K_by_Cahill's_model_in_W/(m_K)": 1.47, "lattice_thermal_conductivity_at_300_K_by_Slack's_formula_in_W/(m_K)": 62.5}, "notes_on_the_results": {"notes": ["Sound, from the elastic constants by the DFT code's LDA: in a polycrystal 8.74 km/s lengthwise and 5.48 in shear, from a bulk modulus of 197 GPa, a shear modulus of 162 GPa and a density of 5.40 g/cm³. Its acoustic impedance is 47.2 MRayl.", "The three waves' speeds in km/s are 9.50, 4.96 and 4.96 along a. Over all directions they range from 4.96 to 9.50.", "Debye temperature: 773 K, from a mean speed of 5.99 km/s, which is over the single crystal's directions and weights the slowest waves most.", "Cahill's model gives 1.47 W/(m K) at 300 K for the conductivity that its lattice would have as a glass, which is roughly the least that it could have.", "Slack's formula gives 63 W/(m K) at 300 K, for 12 atoms in the primitive cell and a Grüneisen parameter of 1.20, which is only guessed from Poisson's ratio, 0.18. No scattering of phonons was calculated."]}, "run_times": {"this_calculation": ["LDA relaxation in a fixed cell for the elastic constants, 2 runs (12 atoms, 13×13×13 k-mesh, 4 steps): 41 s to 1.7 min each on 16 vCPUs."]}}